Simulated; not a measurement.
{"formula": "ZnB4O7", "space_group": "Cmcm", "property": "refractive index and optical absorption", "method": {"name": "r²SCAN by independent particles, moved to HSE06's gap, without excitons, local fields, phonons or spin–orbit coupling", "program": "dft", "known_error": "In our tests on 54 crystals with direct gaps over 1.2 eV, it missed the refractive index measured below the gap by 3% on average, while Abbe numbers were about a quarter too high, and absorption near the edge was often only half the measured."}, "notes": ["The onsets share the error of HSE06's gap. In our tests on 19 crystals other than halides to which it gave over 6 eV, HSE06 missed the measured gap, mostly an edge of absorption, by 0.65 eV on average, and was usually too narrow.", "Coordinates of k are in the reciprocal axes of the conventional cell.", "The remaining notes are on the crystal's structure and ground state.", "A real form can lie above another if it is made at high pressure or temperature. DFT can also misrank two forms, as r²SCAN puts rutile above anatase, and hcp Co above bcc.", "The gap in r²SCAN is typically 20 to 30% too narrow, by our tests."], "structure": {"cell": {"a": 10.813, "b": 6.482, "c": 5.163}, "sites": [["Zn", "4c", 0, 0.2336, 0.25], ["B", "8e", 0.2976, 0, 0], ["B", "8g", 0.1174, 0.8079, 0.25], ["O", "4c", 0, 0.9218, 0.25], ["O", "8g", 0.2203, 0.9759, 0.25], ["O", "16h", 0.1279, 0.317, 0.5219]], "relaxed_in": "r²SCAN", "starting_structure": "a calculated one from the Materials Project"}, "values": {"refractive_index_at_long_wavelengths": 1.72, "electronic_permittivity": 2.96, "refractive_index_at_589_nm": 1.73, "refractive_index_at_589_nm_by_polarisation": {"along a": 1.72, "along b": 1.73, "along c": 1.74}, "birefringence_at_long_wavelengths": 0.022, "birefringence_at_589_nm": 0.023, "abbe_number": 100, "onset_of_direct_absorption_at_1_per_μm_eV": 8.43, "onset_above_band_gap_eV": 0.69, "onset_of_direct_absorption_at_10_per_μm_eV": 8.91, "direct_absorption_at_589_nm_per_μm": 0, "efficiency_of_an_ideal_solar_cell_0.5_μm_thick_by_direct_absorption_percent": 0.0}, "ground_state": {"method": "r²SCAN", "program": "dft", "energy_above_hull_meV_per_atom": 22, "magnetic_order": "none"}, "notes_on_the_results": {"notes": ["Every transition is moved up by 1.38 eV, which makes the least direct gap 7.94 eV, as in HSE06. The band gap in HSE06 is 7.74 eV, and without phonons nothing is absorbed between the two.", "The transition across r²SCAN's least direct gap, at a point near k = (0, 0, 0.06), is forbidden or nearly so: its Kane energy 2|p|²/m is under 0.01 eV. The first transition at that point whose mean Kane energy is 1 eV or more lies 0.54 eV higher.", "Direct absorption that is under 1 per μm, but can still matter in a thick piece, begins at the least direct gap of 7.94 eV.", "Some polarisation reaches 1 per μm at 8.40 eV, and at 8.71 eV all of them do, a spread of 0.31 eV. By axis, it is first reached at 8.40 eV along a, 8.71 eV along b and 8.43 eV along c.", "Up to 15 eV, the mean ε₂, smoothed, has a peak of 1.0 at 9.3 eV.", "The remaining notes are on the crystal's structure and ground state.", "The crystal lies 22 meV per atom above another structure of this formula, one from the Materials Project in space group Pbca."]}, "run_times": {"this_property": ["HSE06 single point with band energies (24 atoms, 36 k-points, bands at 3 k-points): 28 s on 16 vCPUs (AMD EPYC).", "r²SCAN single point with independent-particle optics, 2 runs (24 atoms, 90 k-points): 26 s (1 k-point for the optics, 41 empty bands) and 7.4 min (56 empty bands) on 4 vCPUs (Intel Xeon).", "Together these used 39 vCPU-minutes."]}}